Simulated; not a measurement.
{"formula": "Cu2GeS3", "space_group": "Cc", "property": "surface energy and band edges", "of": {"face": "(0 0 1)", "terminations": ["3 S, with Ge at 0.66 Å beneath it as cut", "2 Cu, with Ge at 0.12 Å beneath it as cut"]}, "method": {"name": "r²SCAN on a slab", "program": "dft"}, "notes": ["The cut breaks 5.6 Cu–S (2.27 to 2.29 Å) and 2.8 Ge–S (2.35 Å) bonds per nm², for the two new faces together.", "The slab's two sides differ, so its energy and stress are their means, and any pair of numbers is in the order of the terminations.", "The slab is bare and stoichiometric. A learned potential (PET-OMat) chose its cut.", "The remaining notes are on the crystal's structure and ground state.", "r²SCAN puts Cu's and Ag's filled d levels too high, so such a compound's gap is typically 0.6 to 1.1 eV too narrow, and can close."], "caution": "Some of these results are doubtful; see the notes after them.", "structure": {"cell": {"a": 6.423, "b": 11.212, "c": 6.443, "beta": 109.04}, "sites": [["Cu", "4a", 0, 0.0847, 0], ["Cu", "4a", 0.0039, 0.2523, 0.4994], ["Ge", "4a", 0.0199, 0.4125, 0.0187], ["S", "4a", 0.3793, 0.0823, 0.1329], ["S", "4a", 0.3806, 0.2471, 0.626], ["S", "4a", 0.3839, 0.4155, 0.1242]], "relaxed_in": "r²SCAN", "starting_structure": "a calculated one from the Materials Project", "slab": {"atoms": 36, "thickness_A": 18.3, "surface_cell": {"a": 6.42, "b": 6.46, "gamma": 119.8}}}, "values": {"mean_surface_energy_J_per_m2": null, "ionisation_energy_eV": null, "electron_affinity_eV": null}, "ground_state": {"method": "r²SCAN", "program": "dft", "energy_above_hull_meV_per_atom": 9, "magnetic_order": "none"}, "notes_on_the_results": {"notes": ["As cut, the slab has an electric field inside, from a polar cut or from charge that passes between its sides, and it wasn't relaxed. Another termination of this face needn't have one. Such a field tilts a slab's levels, and makes its energy depend on its thickness. So its figures are unreliable, and none is given as a value."], "on_the_method": {"known_error": "None applies, since it gives no value."}}, "run_times": {"this_property": ["The learned potential PET-OMat, screening and relaxations of candidate slabs, 5 runs (at most 128 atoms): from 33 s (1 face) to 10 min (15 faces) on 16 vCPUs (AMD EPYC), summing to 15 min.", "r²SCAN single point, 24 runs: from 22 s (24 atoms, 25 k-points, cell with vacuum) to 17 min (72 atoms, 48 k-points, cell with vacuum) on 16 vCPUs, summing to 81 min.", "r²SCAN single point, 7 runs: from 34 s (12 atoms, 150 k-points) to 63 s (12 atoms, 175 k-points) on 4 vCPUs (AMD EPYC), summing to 5.2 min.", "r²SCAN single point (120 atoms, 40 k-points, cell with vacuum): 25 min on 32 vCPUs (AMD EPYC).", "r²SCAN relaxation in a fixed cell, 6 runs (cell with vacuum): from 60 s (24 atoms, 16 k-points, 5 steps) to 7.1 min (60 atoms, 12 k-points, 5 steps) on 16 vCPUs (AMD EPYC), summing to 18 min.", "r²SCAN single point with band energies, 3 runs (bands at 20 k-points, cell with vacuum): from 1.9 min (36 atoms, 25 k-points) to 6.7 min (60 atoms, 20 k-points) on 16 vCPUs (AMD EPYC), summing to 11 min.", "r²SCAN single point with band energies, 2 runs (12 atoms, bands at 1 k-point): 12 s (80 k-points) and 30 s (100 k-points) on 4 vCPUs (AMD EPYC).", "HSE06 single point with band energies (12 atoms, 80 k-points, bands at 3 k-points): 2.2 min on 16 vCPUs (AMD EPYC).", "HSE06 single point, 3 runs (9 k-points, cell with vacuum): from 3.0 min (24 atoms) to 13 min (36 atoms) on 16 vCPUs (AMD EPYC), summing to 20 min.", "Together these used 53 vCPU-hours.", "These runs were for 8 cuts of its faces together."]}}